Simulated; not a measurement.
{"formula": "Cu2CdGeS4", "space_group": "Pmn2_1", "property": "the gap, split-off energies, and Rashba and valley splittings of an insulator", "method": {"name": "a study of the band edges with spin–orbit coupling, starting from the crystal as relaxed in r²SCAN", "program": "dft", "settings": {"functional": "r2SCAN"}, "run_in": "r²SCAN with spin–orbit coupling", "as_run": ["The DFT code calculated the crystal again in r²SCAN with spin–orbit coupling, self-consistently and with no atom moved."], "in_general": "The DFT code finds the band edges self-consistently with spin–orbit coupling, on the ground state's structure. A Rashba or other linear coefficient is half the slope at which the spins' branches part, from where time reversal joins them. In r²SCAN, split-off energies lie typically 5% under the measurements in Carrier and Wei (arXiv:cond-mat/0403409). One giant Rashba splitting matches Sakano's photoemission (arXiv:1205.3005). The gaps are too narrow. The DFT code gives the levels and spins. Our own scripts take their differences and slopes, and take the crystal field out of a split-off energy by Hopfield's model."}, "notes": ["The DFT code calculated the crystal again in r²SCAN with spin–orbit coupling, self-consistently and with no atom moved."], "structure": {"cell": {"a": 7.698, "b": 6.536, "c": 6.293}, "sites": [["Cu", "4b", 0.2494, 0.172, 0], ["Cd", "2a", 0, 0.3423, 0.498], ["Ge", "2a", 0, 0.6776, 0.9958], ["S", "2a", 0, 0.3451, 0.9027], ["S", "2a", 0, 0.7047, 0.3523], ["S", "4b", 0.2304, 0.8449, 0.863]], "relaxed_in": "r²SCAN", "starting_structure": "a measured one from the Crystallography Open Database"}, "values": {"band_gap_with_spin–orbit_coupling_in_r²SCAN_in_eV": 0.8, "split-off_energy_of_the_valence_edge_in_r²SCAN_in_eV": null, "spin_splitting_at_the_valence_edge_in_r²SCAN_in_meV": 0, "linear_coefficient_of_the_valence_edge's_spin_splitting_in_r²SCAN_in_eV_Å": 0.05, "share_of_Rashba's_pattern_in_the_valence_edge's_spins_in_r²SCAN_in_%": 0, "share_of_the_valence_edge's_spins_on_one_axis_in_r²SCAN_in_%": null, "overall_share_of_the_valence_edge's_spins_on_one_axis_in_r²SCAN_in_%": null, "split-off_energy_of_the_conduction_edge_in_r²SCAN_in_eV": null, "spin_splitting_at_the_conduction_edge_in_r²SCAN_in_meV": 0, "linear_coefficient_of_the_conduction_edge's_spin_splitting_in_r²SCAN_in_eV_Å": 0.05, "share_of_Rashba's_pattern_in_the_conduction_edge's_spins_in_r²SCAN_in_%": 0, "share_of_the_conduction_edge's_spins_on_one_axis_in_r²SCAN_in_%": null, "overall_share_of_the_conduction_edge's_spins_on_one_axis_in_r²SCAN_in_%": null, "valley_splitting_of_the_valence_edge_in_r²SCAN_in_meV": 0}, "notes_on_the_results": {"notes": ["Band gap with the coupling: 0.80 eV, direct, at Γ, against 0.81 eV without it.", "Without the coupling, neither edge is a threefold level that lies clear of the other bands, so no split-off energy is given.", "Spins at the valence edge: the band's two branches lie within 1 meV of each other. Near Γ they have no splitting that is linear in k, or one with a coefficient under 0.05 eV Å. The fit gives about 0.046, which is too small for this tool to resolve.", "Spins at the conduction edge: the band's two branches lie within 1 meV of each other. Near Γ they have no splitting that is linear in k, or one with a coefficient under 0.05 eV Å. The fit gives about 0.049, which is too small for this tool to resolve."]}, "run_times": {"this_calculation": ["r²SCAN+SOC single point with band energies (16 atoms, 48 k-points, with a search for the band edges over many further k-points): 2.8 min on 16 vCPUs (Intel Xeon)."]}}